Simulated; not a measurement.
{"formula": "Y3Mg7Ru", "space_group": "P6_3/mmc", "property": "Raman spectrum", "method": {"name": "harmonic modes at Γ, from force constants by perturbation theory in r²SCAN", "program": "The DFT code, with our own scripts for the modes and their symmetries", "known_error": "In our tests on 8 metals, half of 23 measured Raman lines were met within 2.1%, but three were 13 to 15% off."}, "notes": ["The lines' areas aren't calculated.", "The k-points can move a metal's low modes far: in our tests a denser mesh raised one by half in one metal, and made a large imaginary one real in another."], "caution": "Some of these results are doubtful; see the notes after them.", "values": {"lines_allowed_by_symmetry": 9, "strongest_line_cm-1": null, "strongest_line_percent_of_area": null, "strongest_line_efficiency_1e-9_per_cm_per_sr": null, "total_efficiency_1e-9_per_cm_per_sr": null, "lines": [{"frequency_cm-1": 92, "symmetry": "E2g", "kinetic_energy_and_motion": "Y 67%, Mg 33%"}, {"frequency_cm-1": 102, "symmetry": "E1g", "kinetic_energy_and_motion": "Y 89%"}, {"frequency_cm-1": 129, "symmetry": "E2g", "kinetic_energy_and_motion": "Y 92%"}, {"frequency_cm-1": 148, "symmetry": "E2g", "kinetic_energy_and_motion": "Mg 71%, Y 29%"}, {"frequency_cm-1": 163, "symmetry": "E2g", "kinetic_energy_and_motion": "Mg 89%"}, {"frequency_cm-1": 165, "symmetry": "A1g", "kinetic_energy_and_motion": "Y 83%, Mg 17%"}, {"frequency_cm-1": 176, "symmetry": "E1g", "kinetic_energy_and_motion": "Mg 89%"}, {"frequency_cm-1": 179, "symmetry": "A1g", "kinetic_energy_and_motion": "Mg 83%, Y 17%"}, {"frequency_cm-1": 237, "symmetry": "E2g", "kinetic_energy_and_motion": "Mg 100%"}], "optical_modes_by_where_symmetry_allows_them": {"Raman": "2A1g + 2E1g + 5E2g", "infrared": "5A2u + 8E1u", "neither Raman nor infrared": "A1u + 2A2g + 3B1g + 3B1u + 5B2u + 6E2u"}}, "structure": {"cell": {"a": 10.2, "c": 6.056}, "sites": [["Y", "6h", 0.1294, 0.2588, 0.25], ["Mg", "2c", "1/3", "2/3", 0.25], ["Mg", "6g", 0.5, 0, 0], ["Mg", "6h", 0.7736, 0.5472, 0.25], ["Ru", "2a", 0, 0, 0]], "relaxed_in": "r²SCAN", "starting_structure": "a calculated one from the Materials Cloud three-dimensional crystals database, as copied in the data set Massive Atomic Diversity"}, "ground_state": {"method": "r²SCAN", "program": "dft", "energy_above_hull_meV_per_atom": 0, "magnetic_order": "none"}, "notes_on_the_results": {"notes": ["In r²SCAN the crystal has no gap, so any laser would be in resonance.", "A separate calculation of its harmonic spectrum, by frozen waves, found no imaginary mode at its own wavevectors."]}, "run_times": {"this_property": ["r²SCAN DFPT Γ-point phonons with their ground state (22 atoms, 200 k-points): 47 min on 16 vCPUs (AMD EPYC)."]}}